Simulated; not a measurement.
{"formula": "CrTa2O5N", "space_group": "Cm", "property": "magnetic ground state among collinear orders", "method": {"name": "r²SCAN+U (U = 1 eV on Cr)", "program": "dft", "known_error": "On oxides and halides with a U in our tests, it told rightly whether a magnet has a net moment or is an antiferromagnet in 158 of 184, missed measured ordered moments by 0.3 μB on average, and gave an order to 10 of 11 that really have none. Its competing phases and elements may have used any of our builds. Put on one zero, their energies agreed within 0.13 meV per atom in nine of ten, but about one magnetic run in fifty ended in another state."}, "notes": ["The moments are spins alone, and a site's is that within a sphere whose radius is about 0.4 of its atom's shortest bond.", "A label such as Cr1 counts that element's sites, in the structure's order.", "The values with spin–orbit coupling rest on a further run, with no atom moved and the spins started along c. All the others leave it out.", "In our tests on oxides, the gap in r²SCAN with a U missed measured ones by 0.5 eV on average, and was about as often too wide as too narrow."], "caution": "Some of these results are doubtful; see the notes after them.", "values": {"magnetic_order": "antiferromagnetic", "kind_of_order_is_decided_in_this_method": true, "net_moment_μB_per_formula_unit": 0.0, "site_moments_μB": {"Cr1": [2.45, -2.45], "Cr2": [2.44, -2.44]}, "with_spin_orbit": {"sizes_of_spin_moments_μB": {"Cr": 2.44}}, "without_it_on_the_same_k_points": {"sizes_of_spin_moments_μB": {"Cr": 2.44}}, "list_of_orders": [{"order": "the ground state's order (spins opposed in half of the Cr1–Cr1 pairs at 4.70 Å, all of the Cr1–Cr2 pairs at 5.62 Å and 3/7 at 5.66 Å)", "energy_meV_per_magnetic_atom": -3.7}, {"order": "spins opposed in half of the Cr1–Cr1 pairs at 4.70 Å, none of the Cr1–Cr2 pairs at 5.62 Å and 4/7 at 5.66 Å", "energy_meV_per_magnetic_atom": -3.6}, {"order": "spins opposed in none of the Cr1–Cr1 pairs at 4.70 Å, all of the Cr1–Cr2 pairs at 5.62 Å and all at 5.66 Å", "energy_meV_per_magnetic_atom": -2.6}, {"order": "spins opposed in all of the Cr1–Cr1 pairs at 4.70 Å, all of the Cr1–Cr2 pairs at 5.62 Å and 3/7 at 5.66 Å", "energy_meV_per_magnetic_atom": -0.8}, {"order": "parallel spins", "energy_meV_per_magnetic_atom": 0}]}, "structure": {"cell": {"a": 6.648, "b": 6.651, "c": 9.15, "beta": 90.41}, "sites": [["Cr", "2a", 0, 0, 0], ["Cr", "2a", 0.498, 0, 0.4989], ["Ta", "2a", 0.0062, 0, 0.3319], ["Ta", "2a", 0.5109, 0, 0.1547], ["Ta", "2a", 0.5158, 0, 0.8247], ["Ta", "2a", 0.9901, 0, 0.6692], ["O", "2a", 0.2983, 0, 0.3325], ["O", "2a", 0.3026, 0, 0.6658], ["O", "2a", 0.3028, 0, 0.0028], ["O", "2a", 0.6952, 0, 0.3315], ["O", "4b", 0.0006, 0.1944, 0.4976], ["O", "4b", 0.0043, 0.195, 0.8317], ["O", "4b", 0.4984, 0.3045, 0.17], ["N", "2a", 0.699, 0, 0.0002], ["N", "2a", 0.6985, 0, 0.663]], "relaxed_in": "r²SCAN+U (U = 1 eV on Cr)", "starting_structure": "a calculated one from the Alexandria database"}, "ground_state": {"method": "r²SCAN+U", "program": "dft", "energy_above_hull_meV_per_atom": 50}, "notes_on_the_results": {"notes": ["By their coarse meshes of k-points, the list's energies can be several meV off.", "Another structure of this formula, one from the Materials Project in space group Pmn2_1, lies 9 meV per atom below the crystal.", "Spins are opposed in half of the Cr1–Cr1 pairs at 4.70 Å and in half of the Cr2–Cr2 pairs at 4.70 Å. The spins form alternating (111) layers, 4.2 Å apart.", "This is the lowest state found from 13 collinear starts. The list's distances and energies, per Cr, are from rougher runs with fewer k-points, on the structure relaxed from parallel spins. With the full k-points, and relaxed only where that promised a gain, this state lies 3.7 meV per Cr below parallel spins. Relaxing this order promised next to no gain, so its structure is the one to which the parallel start relaxed. In rougher runs, whose k-points may differ, another magnetic order lies only 1.1 meV per Cr above the one that is given, and has a gap in r²SCAN+U that is about 0.3 eV narrower. The list leaves out further states, from −1.4 up."]}}